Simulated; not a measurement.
{"formula": "Ba4HfRu3O12", "space_group": "R-3m", "property": "electric field gradients and quadrupole couplings", "method": {"name": "r²SCAN", "program": "dft", "known_error": "In our tests on 74 crystals, none a known magnet or with a U, 83 quadrupole couplings lay typically 10% from the measured ones, but small ones can be far off, and in four salts with nearly degenerate d orbitals Fe's Mössbauer splittings were mostly 1.6 to 3 times too large."}, "notes": ["The gradients are for atoms at rest. Vzz is the tensor's principal value of largest size. A coupling is the size of eQVzz/h, for the isotope's tabulated quadrupole moment Q (Stone, IAEA, INDC(NDS)-0833, 2021). A site's number counts its element's sites in the structure's order.", "Spin–orbit coupling is left out, which can move the gradients at and beside Hf. In our tests it moved some heavy elements' by next to nothing, and Bi's in Bi₂Se₃ by over half.", "The gradients are those of the magnetic state, whose order, uneven filling of the orbitals or slight distortion can give a site a gradient or an asymmetry that the structure's symmetry forbids. Where it makes a site's atoms differ, the largest is given. An NQR line leaves out the hyperfine field of that order, which would split it.", "The remaining notes are on the crystal's structure and ground state.", "The magnetic orders were compared without spin–orbit coupling, which is strong on Ru, and can change which is lowest.", "r²SCAN can choose the wrong magnetic order, or give one to a crystal that really has none."], "caution": "The crystal's structure or ground state is in some doubt; see the notes after the results.", "structure": {"cell": {"a": 5.8, "c": 28.844}, "sites": [["Ba", "6c", 0, 0, 0.1288], ["Ba", "6c", 0, 0, 0.2867], ["Hf", "3a", 0, 0, 0], ["Ru", "3b", 0, 0, 0.5], ["Ru", "6c", 0, 0, 0.4125], ["O", "18h", 0.1553, 0.8447, 0.4555], ["O", "18h", 0.1641, 0.8359, 0.6259]], "relaxed_in": "r²SCAN", "starting_structure": "a guess, made by putting other elements into another crystal's structure, and relaxing or resizing it with learned potentials"}, "values": {"sites": {"Ba1": {"Vzz_1e21_V_per_m2": 4.66, "asymmetry": 0.03, "isotope": "137Ba", "quadrupole_coupling_size_MHz": 26.6, "highest_NQR_line_MHz": 13.3}, "Ba2": {"Vzz_1e21_V_per_m2": 0.96, "asymmetry": 0.11, "isotope": "137Ba", "quadrupole_coupling_size_MHz": 5.5, "highest_NQR_line_MHz": 2.76}, "Hf": {"Vzz_1e21_V_per_m2": 3.21, "asymmetry": 0.0, "isotope": "177Hf", "quadrupole_coupling_size_MHz": 262, "highest_NQR_line_MHz": 56.0}, "Ru1": {"Vzz_1e21_V_per_m2": 10.5, "asymmetry": 0.06, "isotope": "101Ru", "quadrupole_coupling_size_MHz": 117, "highest_NQR_line_MHz": 35.2}, "Ru2": {"Vzz_1e21_V_per_m2": -5.58, "asymmetry": 0.09, "isotope": "101Ru", "quadrupole_coupling_size_MHz": 62.0, "highest_NQR_line_MHz": 18.6}, "O1": {"Vzz_1e21_V_per_m2": -5.14, "asymmetry": 0.5, "Vzz_axis": "at right angles to c", "isotope": "17O", "quadrupole_coupling_size_MHz": 3.18, "highest_NQR_line_MHz": 0.915}, "O2": {"Vzz_1e21_V_per_m2": 5.58, "asymmetry": 0.21, "Vzz_axis": "along its bonds to Hf and Ru", "isotope": "17O", "quadrupole_coupling_size_MHz": 3.45, "highest_NQR_line_MHz": 1.03}}}, "ground_state": {"method": "r²SCAN", "program": "dft", "energy_above_hull_meV_per_atom": 0, "magnetic_order": "antiferromagnetic", "kind_of_order_is_decided_in_this_method": false}, "notes_on_the_results": {"notes": ["By Löwdin's projections, O1's p orbital along the axis of Vzz holds 1.71 electrons, and the two across it 1.59 each on average; O2's p orbital along the axis of Vzz holds 1.56 electrons, and the two across it 1.70 each on average. These counts move charge from anions to cations, so they compare only between sites with like neighbours, and to about 0.03 electron. In our tests an imbalance of under 0.2 electron followed the gradient poorly.", "The remaining notes are on the crystal's structure and ground state.", "The magnetic order is undecided, since the states that were compared may fill their orbitals differently.", "Without a U, the gap in r²SCAN of a compound with moments on an open d shell can be several times too narrow."]}, "run_times": {"this_property": ["r²SCAN single point with electric field gradients (40 atoms, 196 k-points, spin-polarised): 3.3 min on 16 vCPUs (AMD EPYC).", "r²SCAN single point (40 atoms, 196 k-points, spin-polarised): 4.1 min on 16 vCPUs (AMD EPYC).", "Together these used 2.0 vCPU-hours."]}}